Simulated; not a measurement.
{"formula": "Sn3P4", "space_group": "C2/m", "property": "electric field gradients and quadrupole couplings", "method": {"name": "r²SCAN", "program": "dft", "known_error": "In our tests on 74 crystals, 83 quadrupole couplings of various elements lay typically 10% from the measured ones, and within 25% four times in five, though small ones can be far off."}, "notes": ["The gradients are for atoms at rest. Vzz is the tensor's principal value of largest size. A site's number counts its element's sites in the structure's order.", "Spin–orbit coupling is left out, which can move the gradients at and beside Sn. In our tests it moved some heavy elements' by next to nothing, and Bi's in Bi₂Se₃ by over half."], "caution": "Some of these results are doubtful; see the notes after them.", "structure": {"cell": {"a": 14.151, "b": 3.876, "c": 6.568, "beta": 116.66}, "sites": [["Sn", "2a", 0, 0, 0], ["Sn", "4i", 0.311, 0, 0.2712], ["P", "4i", 0.0676, 0, 0.4689], ["P", "4i", 0.3528, 0, 0.9272]], "relaxed_in": "r²SCAN", "starting_structure": "a calculated one from the Open Quantum Materials Database"}, "values": {"sites": {"Sn1": {"Vzz_1e21_V_per_m2": 7.57, "asymmetry": 0.22}, "Sn2": {"Vzz_1e21_V_per_m2": 1.75, "asymmetry": 0.34}, "P1": {"Vzz_1e21_V_per_m2": 3.52, "asymmetry": 0.61, "Vzz_axis": "at 18° to its shortest bond (to P)"}, "P2": {"Vzz_1e21_V_per_m2": -1.06, "asymmetry": 0.52, "Vzz_axis": "at 23° to its shortest bond (to Sn)"}}}, "ground_state": {"method": "r²SCAN", "program": "dft", "energy_above_hull_meV_per_atom": 88, "magnetic_order": "none"}, "notes_on_the_results": {"notes": ["By Löwdin's projections, P1's p orbital along the axis of Vzz holds 1.02 electrons, and the two across it 1.26 each on average; P2's p orbital along the axis of Vzz holds 1.25 electrons, and the two across it 1.22 each on average. These counts move charge from anions to cations, so they compare only between sites with like neighbours, and to about 0.03 electron. In our tests such counts followed large changes of a gradient, but not always those of about 10%.", "At Sn1 and Sn2, a coarser mesh of k-points may change the gradient by up to a quarter, or by 0.04 × 10²¹ V/m² where it is small.", "The remaining notes are on the crystal's structure and ground state.", "Another structure of this formula, one built by analogy with a form of Sn₃As₄, in space group P-43m, lies 7 meV per atom below the crystal."]}, "run_times": {"this_property": ["r²SCAN single point with electric field gradients, 2 runs (7 atoms): 16 s (1,296 k-points) and 22 s (3,024 k-points) on 16 vCPUs (Intel Xeon).", "r²SCAN single point (7 atoms, 640 k-points): 11 s on 16 vCPUs (Intel Xeon).", "Together these used 13 vCPU-minutes."]}}